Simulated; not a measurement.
{"formula": "LiRh(SO4)2", "space_group": "C2/m", "property": "relaxed structure and formation energy", "method": {"name": "r²SCAN", "program": "dft", "known_error": "On oxides and halides in our tests, it missed measured formation enthalpies by 0.07 eV per atom and volumes by 1% on average. Its competing phases and elements may have used any of our builds. Put on one zero, their energies agreed within 0.13 meV per atom in nine of ten, but about one magnetic run in fifty ended in another state."}, "notes": ["A learned potential took the relaxation's first steps, and DFT finished it. No distortion of lower symmetry was looked for, except any that an order of spins or orbitals brings, so the crystal may be unstable against one.", "The hull is built from a list of measured and predicted phases of these elements, in the same method. Most of those were relaxed by a learned potential and then loosely by DFT, which in a few left the potential's cell as it was.", "In our tests the cohesive energies of 22 transition metals missed by 0.4 eV per atom on average, and a compound carries its elements' errors in proportion.", "A label such as O1 counts that element's sites, in the structure's order.", "Through its 6 O, Li shares edges with 2 Rh, and corners with 6 S. Through its 6 O, Rh shares edges with 2 Li, and corners with 6 S. Through its 4 O, S shares corners with 3 Li and 3 Rh.", "The formation energy is relative to bcc Li, fcc Rh, orthorhombic S₈ and O₂ molecules.", "Our list of phases has no other structure of this formula, so none was compared.", "In our tests on compounds of Rh, Ir, Pd, Pt or Au with oxygen or a halogen, the gap in r²SCAN was typically 30 to 50% narrower than HSE06's, which may itself be too wide."], "structure": {"cell": {"a": 7.873, "b": 5.174, "c": 6.499, "beta": 92.01}, "sites": [["Li", "2a", 0, 0, 0], ["Rh", "2c", 0, 0, 0.5], ["S", "4i", 0.3473, 0, 0.2672], ["O", "4i", 0.2431, 0, 0.082], ["O", "4i", 0.254, 0, 0.4614], ["O", "8j", 0.0383, 0.2654, 0.7312]], "relaxed_in": "r²SCAN", "before_relaxation": {"source": "a calculated one, made by putting other elements into a structure from the Materials Project or the Crystallography Open Database and relaxing it with the learned potential PET-OMat", "space_group": "C2/m", "cell": {"a": 8.012, "b": 5.21, "c": 6.681, "beta": 92.92}, "sites": [["Li", "2a", 0, 0, 0], ["Rh", "2c", 0, 0, 0.5], ["S", "4i", 0.3426, 0, 0.2705], ["O", "4i", 0.2389, 0, 0.0875], ["O", "4i", 0.2511, 0, 0.4596], ["O", "8j", 0.044, 0.2648, 0.7274]]}}, "values": {"formation_energy_eV_per_atom": -1.455, "energy_above_hull_meV_per_atom": 0, "cohesive_energy_eV_per_atom": 4.43, "band_gap_eV": 1.78, "gap_is_direct": true, "least_direct_gap_eV": 1.78, "density_g_per_cm3": 3.79, "volume_Å3_per_atom": 11.02, "magnetic_order": "none", "dimensions_of_bonding": 3, "is_polar": false, "nearest_neighbours_Å": {"S–O": 1.43, "Li–O": 1.97, "Rh–O": 2.02}, "neighbours": {"Li": "6 O (2 at 1.97 and 4 at 2.25 Å, the nearest two 180° apart) [LiO₆ octahedron, uneven bonds, angles 75 to 105°]", "Rh": "6 O (2 at 2.02 and 4 at 2.05 Å) [RhO₆ octahedron, angles 84 to 96°]", "S": "4 O (1 at 1.43, 1 at 1.48 and 2 at 1.51 Å)", "O1": "1 S at 1.43 Å and 1 Li at 1.97 Å", "O2": "1 S at 1.48 Å and 1 Rh at 2.02 Å (S–O–Rh 129°)", "O3": "1 S at 1.51 Å, 1 Rh at 2.05 Å and 1 Li at 2.25 Å"}, "shortest_distances_of_other_pairs_Å": {"Li–Rh": 3.25}, "lowest_mixture_of_other_formulas": [{"formula": "Rh2(SO4)3", "space_group": "R-3", "share_of_atoms": 0.708, "formation_energy_eV_per_atom": -1.198, "structure_is_from": "OQMD"}, {"formula": "Li2SO4", "space_group": "P2_1/c", "share_of_atoms": 0.292, "formation_energy_eV_per_atom": -2.043, "structure_is_from": "the Materials Project"}], "energy_above_that_mixture_meV_per_atom": -11}, "notes_on_the_results": {"notes": ["The relaxed crystal is itself among the listed phases, one built by analogy with a form of NaRhS₂O₈.", "No moments survive from a start with parallel spins.", "The band gap is direct, at the zone-boundary point k = (0.5, 0.5, −0.5). The valence bands are as high at the zone-boundary point k = (0.5, 0.5, 0), to within 0.01 eV. Here k is in the reciprocal axes of the conventional cell."]}, "run_times": {"relaxation_and_ground_state": ["The learned potential PET-MAD, first guess at the structure, which DFT may not use (12 atoms): 13 s on 4 vCPUs (AMD EPYC).", "r²SCAN single point, 2 runs (12 atoms): 18 s (75 k-points, spin-polarised) and 23 s (288 k-points) on 4 vCPUs (Intel Xeon).", "r²SCAN relaxation (12 atoms, 75 k-points, 8 steps): 28 s on 4 vCPUs (Intel Xeon).", "r²SCAN single point with band energies (12 atoms, 75 k-points, bands at 150 k-points): 5 s on 16 vCPUs (AMD EPYC).", "r²SCAN single point with band energies, 2 runs (12 atoms, 75 k-points, bands at 45 k-points): 17 to 18 s each on 4 vCPUs (Intel Xeon).", "Together these used 9.1 vCPU-minutes."]}}